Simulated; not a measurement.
{"formula": "CaBi2Ta2O9", "space_group": "Cmc2_1", "property": "second-order optical susceptibility", "method": {"name": "r²SCAN perturbation theory to third order, for the electrons at low frequency with the ions held", "program": "The DFT code, with our own scripts for the figures over directions", "known_error": "In our tests on 17 crystals with gaps over 1.5 eV in r²SCAN, a main entry was typically 15% from the one measured with infrared light and at worst 3 times it, in NaNO₂, and small entries were far rougher."}, "notes": ["The response has local fields but no excitons, and keeps r²SCAN's own gap, which is about 3.5 eV on its k-mesh, though a mesh can miss the band edges.", "d is half of χ⁽²⁾, in Voigt's notation with x, y and z along a, b and c. Symmetry, and Kleinman's at low frequency, gives the entries that aren't listed, and all change sign in the inverted crystal.", "A powder's d is Kurtz and Perry's root mean square over orientations, which ignores phase matching. The largest d is a size, without its sign.", "Where a cation has a lone pair, as Pb, Bi and Sn can, r²SCAN can greatly overstate the polar distortion, as it did in PbTiO₃ and Sn₂P₂S₆.", "The tests that give the known error had no compound of Bi.", "The values leave out spin–orbit coupling.", "The remaining notes are on the crystal's structure and ground state.", "With spin–orbit coupling a gap in r²SCAN is usually too narrow, so it needn't be nearer the real one than the gap without."], "caution": "The crystal's structure or ground state is in some doubt; see the notes after the results.", "values": {"powder_d_pm_per_V": 2.89, "largest_d_with_pump_and_harmonic_polarised_alike_pm_per_V": 5.36, "light_polarised_for_that_d": "along c", "d_pm_per_V": {"d33": -5.36, "d32": -2.05, "d31": -0.06}, "refractive_indices_for_light_polarised": {"along a": 2.269, "along b": 2.293, "along c": 2.275}, "miller_ratio_pm_per_V": 0.039}, "structure": {"cell": {"a": 25.101, "b": 5.435, "c": 5.491}, "sites": [["Ca", "4a", 0, 0.2447, 0], ["Bi", "8b", 0.1989, 0.2213, 0.0418], ["Ta", "8b", 0.0815, 0.2525, 0.4659], ["O", "4a", 0, 0.3274, 0.4297], ["O", "8b", 0.0615, 0.0371, 0.7342], ["O", "8b", 0.0858, 0.4483, 0.1515], ["O", "8b", 0.1543, 0.1722, 0.4522], ["O", "8b", 0.251, 0.484, 0.2635]], "relaxed_in": "r²SCAN", "starting_structure": "a measured one from the Crystallography Open Database"}, "ground_state": {"method": "r²SCAN", "program": "dft", "energy_above_hull_meV_per_atom": 0, "magnetic_order": "none"}, "notes_on_the_results": {"notes": ["Miller's ratio is the powder's d over the cube of the mean linear susceptibility. The run bounds its own numerical error at 0.01 pm/V in an entry of d.", "The remaining notes are on the crystal's structure and ground state.", "Learned potentials relaxed some other structures of this formula and put them higher, and DFT didn't calculate them, so one may still be lower.", "Without spin–orbit coupling, a wide gap in r²SCAN of an oxide of Bi is typically within about 10% of the measured edge of absorption."]}, "run_times": {"this_property": ["r²SCAN DFPT Raman tensors and χ⁽²⁾ with their ground state (28 atoms, 3×3×3 k-mesh, 4×4×4 k-mesh for the density and further k-points of its own for the field's response): 3.8 min on 16 vCPUs (AMD EPYC)."]}}